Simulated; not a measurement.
{"formula": "C6H5Cl2N", "space_group": "P2_1/c", "property": "effective masses", "method": {"name": "r²SCAN+rVV10 without spin–orbit coupling or phonons, as the bare bands' conductivity masses, averaged over each edge's carriers at 300 K", "program": "The DFT code and BoltzTraP2 26.3.1"}, "notes": ["A carrier's mass is the harmonic mean over directions.", "The distance to the next band is the least at one k-point, among the states within 0.1 eV of the edge.", "A density-of-states mass gives the effective density of states at 300 K, and can lie under the conductivity mass where a band isn't parabolic.", "Values are capped at 50 mₑ. A heavier mass is only rough, and the interpolation's noise can make it far too light.", "Coordinates of k are in the reciprocal axes of the conventional cell.", "The remaining notes are on the crystal's structure and ground state.", "In a crystal of molecules, the gap in r²SCAN+rVV10 was typically 35 to 45% narrower than by G₀W₀ in our tests."], "structure": {"cell": {"a": 12.944, "b": 3.736, "c": 18.442, "beta": 134.95}, "sites": [["C", "4e", 0.1022, 0.1303, 0.1595], ["C", "4e", 0.1117, 0.0405, 0.2371], ["C", "4e", 0.2205, 0.2199, 0.6828], ["C", "4e", 0.2426, 0.1064, 0.3373], ["C", "4e", 0.3536, 0.154, 0.7841], ["C", "4e", 0.3621, 0.245, 0.8619], ["H", "4e", 0.002, 0.0826, 0.0802], ["H", "4e", 0.0202, 0.5796, 0.7195], ["H", "4e", 0.4631, 0.1998, 0.9411], ["H", "4e", 0.4516, 0.6356, 0.2523], ["H", "4e", 0.4467, 0.0798, 0.1221], ["N", "4e", 0.4729, 0.0214, 0.8066], ["Cl", "4e", 0.2043, 0.1038, 0.5839], ["Cl", "4e", 0.2573, -0.0015, 0.4363]], "relaxed_in": "r²SCAN+rVV10", "starting_structure": "a measured one from the Crystallography Open Database"}, "values": {"electron_mass_mₑ": 5.5, "electron_masses_by_direction_mₑ": {"along b": 2.4, "at 11° from the normal to the ab plane": 9.2, "at 11° from a": "over 50"}, "electron_density_of_states_mass_mₑ": 7.1, "effective_density_of_conduction_states_at_300_K_per_cm3": 4.7e+20, "conduction_bottom_at": "zone-boundary point k = (0.5, 0.5, −1)", "distance_to_the_next_conduction_band_eV": 0.0, "hole_mass_mₑ": 18, "hole_masses_by_direction_mₑ": {"along b": 10, "at 4° from c": 18, "at 4° from the normal to the bc plane": "over 50"}, "hole_density_of_states_mass_mₑ": 13, "effective_density_of_valence_states_at_300_K_per_cm3": 1.2e+21, "valence_top_at": "near k = (0, 0.23, 0)", "distance_to_the_next_valence_band_eV": 0.0}, "ground_state": {"method": "r²SCAN+rVV10", "program": "dft", "energy_above_hull_meV_per_atom": 274, "magnetic_order": "none"}, "notes_on_the_results": {"notes": ["Electrons, whose edge lies at the zone-boundary point k = (0.5, 0.5, −1): 2.38 mₑ along b, 9.18 at 11° from the normal to the ab plane and 60 at 11° from a, with a harmonic mean of 5.50. Their density-of-states mass, with all bands and valleys, is 7.07 mₑ. Two bands meet at the edge, to within 5 meV.", "Holes, whose edge lies at a point near k = (0, 0.23, 0): 10.0 mₑ along b, 18.4 at 4° from c and 110 at 4° from the normal to the bc plane, with a harmonic mean of 18.4. Their density-of-states mass, with all bands and valleys, is 13.1 mₑ. At the edge's own wavevector, the next band lies 0.05 eV lower. Among the states within 0.1 eV of the edge, that vertical distance falls to zero."], "on_the_method": {"known_error": "We have no test on crystals of molecules or on bands as narrow as its electrons' and holes', whose masses depend strongly on the functional, and whose real carriers often hop as small polarons."}}, "run_times": {"this_property": ["r²SCAN+rVV10 single point with band energies, 6 runs (56 atoms, 20 k-points): from 6 s (bands at 2 k-points) to 1.9 min (bands at 320 k-points) on 16 vCPUs, summing to 4.8 min.", "BoltzTraP2, band interpolation and Boltzmann transport (56 atoms, 10 bands, 257 irreducible k-points): 4 s on 4 vCPUs (Intel Xeon).", "Together these used 78 vCPU-minutes."]}}